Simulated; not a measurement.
{"formula": "TmCrCl6", "space_group": "C2", "property": "refractive index and optical absorption", "method": {"name": "r²SCAN+U+rVV10 by independent particles, moved to HSE06's gap, without excitons, local fields, phonons or spin–orbit coupling", "program": "our DFT code", "known_error": "We have no test on magnets or with 4f electrons held in the core, and in our tests on 54 other crystals with direct gaps over 1.2 eV, it missed the refractive index measured below the gap by 3% on average."}, "notes": ["The onsets share the error of HSE06's gap. In our tests on 44 magnetic insulators of 3d metals, HSE06 missed the measured gap, mostly an edge of absorption, by 0.7 eV on average, and was usually too wide.", "Coordinates of k are in the reciprocal axes of the conventional cell.", "The remaining notes are on the crystal's structure and ground state.", "Tm is calculated as trivalent, with its 4f electrons held in the core, so their moment and levels are left out. Its PAW file is pslibrary's, regenerated with an added f projector that was set by agreement with VASP.", "Tm's empty 4f level may really lie below the conduction band, and narrow the gap.", "In our tests on five chlorides and bromides, the gap in r²SCAN with a U was up to 1.5 eV too narrow.", "r²SCAN+U+rVV10 can choose the wrong magnetic order, or give one to a crystal that really has none."], "caution": "The crystal's structure or ground state is in some doubt; see the notes after the results.", "values": {"refractive_index_at_long_wavelengths": 1.84, "electronic_permittivity": 3.4, "refractive_index_at_589_nm": 1.88, "refractive_index_at_589_nm_by_polarisation": {"nearly perpendicular to the ab plane": 1.86, "at 3° from a": 1.9, "along b": 1.9}, "birefringence_at_long_wavelengths": 0.04, "birefringence_at_589_nm": 0.044, "abbe_number": 28, "onset_of_direct_absorption_at_1_per_μm_eV": 4.24, "onset_above_band_gap_eV": 0.21, "onset_of_direct_absorption_at_10_per_μm_eV": 4.41, "direct_absorption_at_589_nm_per_μm": 0, "efficiency_of_an_ideal_solar_cell_0.5_μm_thick_by_direct_absorption_percent": 0.0}, "structure": {"cell": {"a": 6.327, "b": 10.944, "c": 6.195, "beta": 109.76}, "sites": [["Tm", "2a", 0, 0, 0], ["Cr", "2a", 0, 0.6674, 0], ["Cl", "4c", 0.2245, 0.8201, 0.2412], ["Cl", "4c", 0.2265, 0.6653, 0.7659], ["Cl", "4c", 0.2338, 0.5167, 0.2385]], "relaxed_in": "r²SCAN+U+rVV10 (U = 1 eV on Cr)", "starting_structure": "a calculated one from the Open Quantum Materials Database"}, "ground_state": {"method": "r²SCAN+U+rVV10", "program": "our DFT code", "energy_above_hull_meV_per_atom": 15, "magnetic_order_without_4f_moments": "ferromagnetic", "kind_of_order_is_decided_in_this_method": false}, "notes_on_the_results": {"notes": ["Every transition is moved up by 1.24 eV, which makes the least direct gap 4.16 eV, as in HSE06. The band gap in HSE06 is 4.03 eV, and without phonons nothing is absorbed between the two.", "The transition across r²SCAN+U+rVV10's least direct gap, at a point near k = (0.47, 0, −0.44), is forbidden or nearly so: its Kane energy 2|p|²/m is under 0.01 eV. The first transition at that point whose mean Kane energy is 1 eV or more lies 2.42 eV higher.", "The polarisations' onsets lie close together: their spread, from where one reaches 1 per μm to where all do, is 0.07 eV.", "Up to 11 eV, the mean ε₂, smoothed by 0.1 eV, has peaks of 1.4 at 5.3 eV, 3.7 at 6.7 eV, 3.0 at 8.0 eV and 4.1 at 10.0 eV.", "In a magnet one shift for all transitions is crude, and those within an ion's own shell, which colour many such crystals, are missing. Local fields would lower the index and the absorption most for light polarised perpendicular to its layers. In our tests on four layered semiconductors, that index less the one within the layers was 0.2 to 0.6 too high, so a large birefringence may be half the real one, and a small one many times too small or of the wrong sign. The 4f electrons of Tm are held in the core, so every transition from or to them is missing, and the real crystal can absorb light below these onsets.", "The remaining notes are on the crystal's structure and ground state.", "The magnetic order is undecided, since the lowest states are too close to rank with confidence.", "The gap depends on the order: in r²SCAN+U+rVV10 and on the same k-points, another state, with opposed spins and no net moment, has a gap that is 0.24 eV wider."]}, "run_times": {"this_property": ["Our DFT code, HSE06 single point with band energies (8 atoms, 36 k-points, bands at 6 k-points, spin-polarised): 2.6 min on 16 vCPUs (Intel Xeon).", "Our DFT code, r²SCAN+U+rVV10 single point with independent-particle optics (8 atoms, 192 k-points, 83 bands, k·p interpolation between the k-points, spin-polarised): 31 s on 16 vCPUs (AMD EPYC).", "Our DFT code, r²SCAN+U+rVV10 single point with independent-particle optics (8 atoms, 192 k-points, 1 k-point for the optics, 27 empty bands, spin-polarised): 43 s on 16 vCPUs (Intel Xeon).", "Together these used 61 vCPU-minutes."]}}